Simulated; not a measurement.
{"formula": "CdO", "space_group": "P6_3mc", "property": "Seebeck coefficient against doping and temperature", "of": {"carriers": "electrons"}, "method": {"name": "Boltzmann equation at a constant relaxation time, on r²SCAN's bands with spin–orbit coupling", "program": "The DFT code and BoltzTraP2 26.3.1", "known_error": "In our tests on six undoped semimetals at 300 K, it had the wrong sign in four, and missed the measured coefficients by 9 to 177 μV/K. In later tests with the DFT code on ScAs and WSi₂, whose bands overlap by over 1 eV, it had the right signs, and missed their small coefficients by up to 7 μV/K. In our tests on 18 doped crystals with gaps under 1 eV in r²SCAN, it missed 76 measured coefficients by 24 μV/K in the median, and nine in ten by under 100. Our checks add no k-points between the lines that a note describes, so a value can occasionally be off by several times what they show, above all where many bands cross near an edge, as in a supercell."}, "notes": ["The undoped values hang on the gap, and the coefficient above all on the assumption that electrons and holes have the same relaxation time.", "Each mass is that of one parabolic band with as many electrons and the same conductivity or Seebeck coefficient. Those are of the electrons alone, and count the undoped crystal's own among them.", "The values without an axis are for grains of all orientations side by side.", "While one sign of carrier conducts, the coefficient depends on how the relaxation time changes with energy, and not on its length. The second set of values has scattering in proportion to the density of states, which in doped crystals missed measurements by more, nearly always falling short, and sometimes had the wrong sign.", "Doping only moves the Fermi level in the static crystal's bands, which is crude at 10²¹ per cm³. Phonon drag and polarons are left out, and whether the crystal can be so doped or so heated isn't calculated.", "The remaining notes are on the crystal's structure and ground state.", "The gap of an oxide of Zn, Cd, In or tetravalent Sn in r²SCAN is often half the real one."], "caution": "Some of these results are doubtful; see the notes after them.", "structure": {"cell": {"a": 3.608, "c": 11.568}, "sites": [["Cd", "2a", 0, 0, 0], ["Cd", "2b", "1/3", "2/3", 0.2503], ["O", "2a", 0, 0, 0.1909], ["O", "2b", "1/3", "2/3", 0.4404]], "relaxed_in": "r²SCAN", "starting_structure": "a calculated one from the Alexandria database"}, "values": {"net_doping_per_cm3": [1e+18, 1e+19, 1e+20, 1e+21], "seebeck_coefficient_microvolt_per_K": {"300 K": [-121, -57, null, null], "600 K": [-107, -102, null, null], "900 K": [-96, -102, null, null]}, "seebeck_coefficient_with_scattering_by_density_of_states_microvolt_per_K": {"300 K": [null, -7, null, null], "600 K": [-43, -23, null, null], "900 K": [-38, -31, null, null]}, "seebeck_coefficient_by_axis_microvolt_per_K": {"a": {"300 K": [-119, -56, null, null], "600 K": [-102, -100, null, null], "900 K": [-90, -98, null, null]}, "c": {"300 K": [-127, -59, null, null], "600 K": [-116, -106, null, null], "900 K": [-108, -111, null, null]}}, "conductivity_over_relaxation_time_1e18_per_ohm_m_s": {"300 K": [0.44, 2.2, null, null], "600 K": [1.3, 2.2, null, null], "900 K": [2.9, 3.4, null, null]}, "conductivity_over_relaxation_time_by_axis_1e18_per_ohm_m_s": {"a": {"300 K": [0.47, 2.2, null, null], "600 K": [1.4, 2.3, null, null], "900 K": [3.0, 3.5, null, null]}, "c": {"300 K": [0.39, 2.0, null, null], "600 K": [1.2, 2.1, null, null], "900 K": [2.7, 3.2, null, null]}}, "undoped_seebeck_coefficient_microvolt_per_K": {"300 K": -137, "600 K": -105, "900 K": -95}, "undoped_seebeck_coefficient_with_scattering_by_density_of_states_microvolt_per_K": {"300 K": null, "600 K": -45, "900 K": -38}, "undoped_seebeck_coefficient_by_axis_microvolt_per_K": {"a": {"300 K": -134, "600 K": -100, "900 K": -89}, "c": {"300 K": -145, "600 K": -115, "900 K": -108}}, "undoped_conductivity_over_relaxation_time_1e18_per_ohm_m_s": {"300 K": 0.26, "600 K": 1.3, "900 K": 2.9}, "undoped_conductivity_over_relaxation_time_by_axis_1e18_per_ohm_m_s": {"a": {"300 K": 0.28, "600 K": 1.3, "900 K": 3.0}, "c": {"300 K": 0.22, "600 K": 1.2, "900 K": 2.7}}, "undoped_carriers_of_each_sign_per_cm3": {"300 K": 6.2e+17, "600 K": 5.3e+18, "900 K": 1.6e+19}, "fermi_level_above_the_conduction_band_bottom_eV": {"300 K": [0.07, 0.21, null, null], "600 K": [0.13, 0.2, null, null], "900 K": [0.21, 0.24, null, null]}, "conductivity_mass_in_electron_masses": {"300 K": [0.077, 0.13, null, null], "600 K": [0.12, 0.14, null, null], "900 K": [0.17, 0.18, null, null]}, "seebeck_mass_in_electron_masses": {"300 K": [0.055, 0.09, null, null], "600 K": [0.086, 0.099, null, null], "900 K": [0.12, 0.12, null, null]}, "highest_power_factor_over_relaxation_time_1e10_W_per_m_K2_s": {"300 K": null, "600 K": null, "900 K": 5.7}, "doping_at_that_power_factor_per_cm3": {"300 K": null, "600 K": null, "900 K": 9e+19}, "seebeck_coefficient_at_that_power_factor_microvolt_per_K": {"300 K": null, "600 K": null, "900 K": -75}, "with_a_coefficient_of_at_least_100_microvolt_per_K": {"highest_power_factor_over_relaxation_time_1e10_W_per_m_K2_s": {"300 K": 0.7, "600 K": 2.3, "900 K": 4.8}, "doping_at_that_power_factor_per_cm3": {"300 K": 2e+18, "600 K": 1e+19, "900 K": 3e+19}, "seebeck_coefficient_at_that_power_factor_microvolt_per_K": {"300 K": -100, "600 K": -101, "900 K": -100}}, "gap_of_these_bands_eV": 0.08}, "ground_state": {"method": "r²SCAN", "program": "dft", "energy_above_hull_meV_per_atom": 87, "magnetic_order": "none"}, "notes_on_the_results": {"notes": ["The undoped crystal's own electrons and holes change the coefficient by 10 μV/K or more up to 10¹⁸ per cm³ at 300 K, up to 10¹⁹ at 600 K and up to 10¹⁹ at 900 K, and the second set's often at heavier doping and lower temperature too. Those values hang on the gap, and on giving electrons and holes the same relaxation time. r²SCAN usually makes a gap too narrow. HSE06 gives these bands a gap of 1.03 eV.", "The bands have a gap of 0.08 eV, against a gap of 0.10 eV without spin–orbit coupling. A narrow gap or an overlap can change much with the method, and these results with it.", "Within 0.3 eV of their bottom, the conduction bands have minima at Γ (one valley).", "The sums count the calculated bands' states within 1.2 eV of the band edges, with BoltzTraP2's limit on the Fermi function's argument (fd._FD_XMAX) set to 60. For the second set, our script finds the mean squared velocity at each energy in bins of 0.005 meV, on up to eight randomly shifted k-meshes.", "BoltzTraP2 interpolated the bands from 178 k-points that symmetry leaves distinct, and misses further points near the edges by about 1 meV. The crystal's lattice planes lie up to 11.6 Å apart, so each k-point near a band edge was put on a line of 16 across the zone, at right angles to those planes. As a check, the sums were repeated with lines of half as many, and with a Fourier series that is smoother from one line to the next, and on a coarser mesh of the interpolated bands, each time with other random shifts. That changes the given tables of Seebeck coefficients and conductivities by 5% or less, with a coefficient's size taken as at least 86 μV/K and at most 500. Any that it changes by over 5%, or doesn't give, is null, as is an axis's coefficient wherever its conductivity is. So is any mass or power factor that rests on one, or itself changes by over 10%, or whose best doping isn't settled.", "A Seebeck coefficient is also null where the Fermi level would lie over 0.5 eV beyond the gap, which wasn't calculated.", "The highest power factor is sought among the dopings of 10¹⁷ to 10²¹ per cm³ that give the coefficient the carriers' own sign, and leave the Fermi level within 0.5 eV of the gap. At 900 K it is still rising at one of those limits. At 900 K its coefficient is under 100 μV/K in size, so the carriers' own conduction of heat would leave a poor thermoelectric.", "The remaining notes are on the crystal's structure and ground state.", "The crystal lies 87 meV per atom above another structure of this formula, a measured one (COD 9006671) in space group Fm-3m."]}, "run_times": {"this_property": ["r²SCAN+SOC single point with band energies, 2 runs (8 atoms, 192 k-points): 12 s (bands at 33 k-points) and 16 s (bands at 42 k-points) on 16 vCPUs (Intel Xeon).", "r²SCAN+SOC single point with band energies, 2 runs (8 atoms, 192 k-points, bands at 3 k-points): 32 to 50 s each on 4 vCPUs (Intel Xeon).", "r²SCAN+SOC single point with band energies (8 atoms, 192 k-points, bands at 123 k-points): 3.4 min on 4 vCPUs (Intel Xeon).", "BoltzTraP2, band interpolation and Boltzmann transport, 4 runs (8 atoms, 24 bands): from 62 s to 3.3 min (both of those: 178 irreducible k-points) on 4 vCPUs (Intel Xeon), summing to 7.7 min.", "BoltzTraP2, band interpolation and search for valleys (8 atoms, 24 bands, 61 irreducible k-points): 22 s on 4 vCPUs (AMD EPYC).", "Together these used 59 vCPU-minutes."]}}